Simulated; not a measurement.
{"formula": "BaZrSe3", "space_group": "P6_3/mmc", "property": "Bader charges", "method": {"name": "r²SCAN+rVV10, with Bader's analysis of the density", "program": "our DFT code", "known_error": "In our tests on over 100 crystals, our DFT code's and VASP's mean charges of an element differed by 0.01 e in the median, and by about 0.3 e at most, in perchlorates, where our DFT code's match a calculation with all the electrons."}, "notes": ["A Bader charge is not an oxidation state: in a salt it's usually smaller, and in an alloy it also counts how the atoms share the space.", "Our own script averages the atoms' charges, and gives any maximum of the density on a bond between two like atoms of a non-metal or metalloid to those atoms.", "Electrons between the atoms, as in an electride, count as an atom's unless the density has a maximum there.", "The remaining notes are on the crystal's structure and ground state.", "A real form can lie above another if it is made at high pressure or temperature. DFT can also misrank two forms, as r²SCAN puts rutile above anatase, and hcp Co above bcc."], "caution": "The crystal's structure or ground state is in some doubt; see the notes after the results.", "values": {"mean_charges_e": {"Ba": 1.55, "Zr": 1.98, "Se": -1.18}, "mean_basin_volumes_Å3": {"Ba": 29.0, "Zr": 13.0, "Se": 33.3}}, "structure": {"cell": {"a": 7.162, "c": 6.387}, "sites": [["Ba", "2c", "1/3", "2/3", 0.25], ["Zr", "2a", 0, 0, 0], ["Se", "6h", 0.8268, 0.6536, 0.25]], "relaxed_in": "r²SCAN+rVV10", "starting_structure": "a calculated one from the Materials Project"}, "ground_state": {"method": "r²SCAN+rVV10", "program": "our DFT code", "energy_above_hull_meV_per_atom": 76, "magnetic_order": "none"}, "notes_on_the_results": {"notes": ["The remaining notes are on the crystal's structure and ground state.", "The crystal lies 76 meV per atom above another structure of this formula, one from the Materials Project in space group Pnma.", "The ground state's bands, in r²SCAN+rVV10, touch or overlap only slightly, and that functional can close a real gap."]}, "run_times": {"this_property": ["Our DFT code, r²SCAN+rVV10 single point with Bader charges (10 atoms, 392 k-points): 31 s on 4 vCPUs (AMD EPYC)."]}}